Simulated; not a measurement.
{"formula": "YPSe3S", "space_group": "P-1", "property": "point defect", "of": {"defect": "F on S's site"}, "method": {"name": "HSE06 supercell at one k-point, with the atoms held where r²SCAN+rVV10 left them after a search in PBEsol, and corrected for its size", "program": "VASP 6.6.1, with our DFT code for the band gap and the permittivities, and pydefect 0.10.1 for the correction", "known_error": "Twenty donors' levels were 0.13 eV from measured ones on average, but the eight deeper than 0.1 eV were 0.3 off and the worst 1.2; it binds localised holes less deeply than our study in r²SCAN, by up to 2 eV in the widest gaps."}, "notes": ["Charges from +1 to −1 were calculated, in a supercell of 48 atoms whose images lie 11.0 Å apart. There, at one mean-value k-point, away from Γ, VASP relaxed eleven defect structures with PBEsol, and then, with r²SCAN+rVV10, the best at each charge that the defect held. A relaxation stops, often at its first step in the second functional, once it is predicted to gain under 4 meV more in the first or 8 meV in the second, and that gain is counted. One that runs out of steps may have up to 50 meV left. The size correction (after Kumagai and Oba) uses a static permittivity of 5.5 to 10.8 by axis.", "Only the nearest neighbours are listed, so longer bonds may be left out.", "The remaining notes are on the crystal's structure and ground state.", "The gap in r²SCAN+rVV10 is typically 20 to 30% too narrow, by our tests."], "caution": "The crystal's structure or ground state is in some doubt; see the notes after the results.", "values": {"host_band_gap_eV": 2.15, "stable_charges": [1, 0, -1], "transition_levels": [{"charges": "+1/0", "above_valence_band_eV": 0.77, "below_conduction_band_eV": 1.38}, {"charges": "0/-1", "above_valence_band_eV": 1.1, "below_conduction_band_eV": 1.05}]}, "structure": {"cell": {"a": 6.664, "b": 6.819, "c": 7.162, "alpha": 84.92, "beta": 88.39, "gamma": 80.21}, "sites": [["Y", "2i", 0.2122, 0.1963, 0.0662], ["P", "2i", 0.3076, 0.7704, 0.7986], ["Se", "2i", 0.0753, 0.0421, 0.7341], ["Se", "2i", 0.1225, 0.533, 0.7679], ["Se", "2i", 0.4276, 0.2614, 0.3846], ["S", "2i", 0.3949, 0.7772, 0.0727]], "relaxed_in": "r²SCAN+rVV10", "starting_structure": "a calculated one from the Open Quantum Materials Database"}, "ground_state": {"method": "r²SCAN+rVV10", "program": "our DFT code", "energy_above_hull_meV_per_atom": 15, "magnetic_order": "none"}, "notes_on_the_results": {"notes": ["VASP then ran HSE06 on four of the defect's structures and on the perfect cell, with the atoms held. Those are the states that were stable in r²SCAN or might become so, and the hybrid hasn't tested any other charge. The valence-band top is the perfect cell's highest level, moved by r²SCAN's step from its k-point to the true top, and the gap of 2.1 eV is HSE06's by our DFT code.", "As the Fermi level rises through the gap, the defect's charge goes from +1 to 0, then −1. (+1/0) lies 0.77 eV above the valence-band top and 1.38 eV below the conduction-band bottom. (0/−1) lies 1.10 eV above the valence-band top and 1.05 eV below the conduction-band bottom.", "Counting from the valence-band top, the study from r²SCAN+rVV10's energies, in the same gap, has (+1/0) unsettled at 0.63 eV; (0/−1) at 1.18 eV. That study's energy at a charge of 0 isn't plain r²SCAN's, whose self-interaction tends to spread a carrier. The trapped hole's energy is taken from its orbital, as calculated in the same structure without that carrier.", "At a charge of +1, it has 2 Y at 2.20 to 2.23 Å, where S had 1 P at 2.07 Å and 2 Y at 2.80 to 2.91 Å (of which 1 P is now 2.95 Å away), and lies 1.0 Å off the site. At a charge of 0, with one unpaired electron and 69% of the atoms' spin on one P and two Se, it has 2 Y at 2.20 Å, where S had 1 P at 2.07 Å and 2 Y at 2.80 to 2.91 Å (of which 1 P is now 3.40 Å away), and lies 0.9 Å off the site, and one P atom has moved 1.1 Å away from the defect's site. At a charge of −1, it has 2 Y at 2.19 Å, where S had 1 P at 2.07 Å and 2 Y at 2.80 to 2.91 Å (of which 1 P is now 3.70 Å away), and lies 0.8 Å off the site, and one P atom has moved 1.4 Å away from the defect's site.", "With self-interaction taken out, the study in r²SCAN traps a hole 1.18 eV from the valence-band top, at a charge of 0. Methods can differ by half an eV or more on such a carrier, even on one structure.", "The remaining notes are on the crystal's structure and ground state.", "Another structure of this formula, one from OQMD in space group P-1 too but with its atoms arranged differently, lies 13 meV per atom below the crystal."]}, "run_times": {"this_property": ["Our DFT code, r²SCAN single point (12 atoms, 36 k-points): 11 s on 4 vCPUs (AMD EPYC).", "Our DFT code, r²SCAN single point (12 atoms, 140 k-points): 12 s on 16 vCPUs (AMD EPYC).", "Our DFT code, r²SCAN single point with band energies, 2 runs (12 atoms, 36 k-points): 9 s (bands at 66 k-points) and 17 s (bands at 126 k-points) on 16 vCPUs (AMD EPYC).", "Our DFT code, r²SCAN single point with band energies, 3 runs (12 atoms): from 16 s (60 k-points, bands at 4 k-points) to 18 s (36 k-points, bands at 15 k-points) on 4 vCPUs (AMD EPYC), summing to 51 s.", "Our DFT code, HSE06 single point with band energies (12 atoms, 36 k-points, bands at 5 k-points): 3.5 min on 16 vCPUs (AMD EPYC).", "Our DFT code, r²SCAN DFPT Γ-point phonons, permittivity and Born charges with their ground state (12 atoms, 48 k-points, further k-points of its own for the field's response): 71 s on 16 vCPUs (Intel Xeon).", "pydefect, finite-size charge corrections, 15 runs: 3 to 4 s each on 4 vCPUs, summing to 46 s.", "Its runs, timed or not, include those on the perfect crystal, and the semilocal search for the defect's structures."]}}